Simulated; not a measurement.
{"formula": "CaTa2O6", "space_group": "Pnma", "property": "an insulator's onset of absorption, refractive index and limiting solar efficiency", "method": {"name": "an absorption spectrum, starting from the crystal as relaxed in r²SCAN", "program": "dft", "settings": {"gap": "G0W0", "wavelength": 589, "thickness": 500}, "run_in": "r²SCAN", "by_quantity": ["optical gap: r²SCAN with independent particles and G₀W₀'s gap, where absorption reaches 1 per μm", "band gap: G₀W₀ from r²SCAN", "birefringence: r²SCAN with independent particles and G₀W₀'s gap, at 589 nm; in size", "birefringence: r²SCAN with independent particles and G₀W₀'s gap, at long wavelengths; in size", "electronic permittivity: r²SCAN with independent particles and G₀W₀'s gap; a mean over directions", "refractive index: r²SCAN with independent particles and G₀W₀'s gap, at 589 nm; a mean over directions", "refractive index: r²SCAN with independent particles and G₀W₀'s gap, at long wavelengths; a mean over directions"], "in_general": "Direct transitions are summed as independent particles, usually on r²SCAN's bands, and all are moved by one shift, to the chosen method's least direct gap. Excitons, local fields, phonons and spin–orbit coupling are left out. Abbe numbers are typically a quarter too high, and absorption near the edge is often only half the measured. The DFT code gives the shifted dielectric function and the gap's transitions, from few k-points, since it interpolates by k·p theory. Our own scripts work out the absorption, indices, Kane energy and a film's limiting efficiency under NREL's ASTM G173 spectrum.", "caveats": ["A shift to G₀W₀'s gap, with no excitons to draw the absorption back down, tends to make the index and its dispersion too low, most where the gap is wide."]}, "notes": ["A shift to G₀W₀'s gap, with no excitons to draw the absorption back down, tends to make the index and its dispersion too low, most where the gap is wide. Our tests of the index and the Abbe number were with HSE06's gap."], "structure": {"cell": {"a": 11.093, "b": 7.505, "c": 5.363}, "sites": [["Ca", "4c", 0.0419, 0.25, 0.0416], ["Ta", "8d", 0.1411, 0.5056, 0.538], ["O", "4c", 0.1449, 0.25, 0.4479], ["O", "4c", 0.378, 0.25, 0.1631], ["O", "8d", 0.0241, 0.5406, 0.2712], ["O", "8d", 0.2122, 0.061, 0.8704]], "relaxed_in": "r²SCAN", "starting_structure": "a measured one from the Crystallography Open Database"}, "values": {"photon_energy_at_which_absorption_reaches_1_per_μm_in_eV": 5.7, "height_of_the_onset_of_absorption_above_the_band_gap_in_eV": 0.15, "Kane_energy_of_the_transition_across_the_least_direct_gap_in_eV": 0.0, "spread_of_the_onset_of_absorption_between_polarisations_in_eV": 0.22, "absorption_coefficient_at_589_nm_in_per_μm": 0, "limiting_solar_efficiency_of_a_film_500_nm_thick_in_%": 0, "refractive_index_at_589_nm": 2.08, "refractive_index_at_589_nm_if_that_lies_below_the_direct_gap": 2.08, "long-wave_refractive_index_by_independent_particles": 2.04, "electronic_permittivity_by_independent_particles": 4.17, "birefringence_at_589_nm": 0.086, "birefringence_at_589_nm_if_that_lies_below_the_direct_gap": 0.086, "long-wave_birefringence_by_independent_particles": 0.075, "Abbe_number": 36.4, "band_gap_by_G₀W₀_to_which_the_spectrum_is_moved_in_eV": 5.55}, "notes_on_the_results": {"notes": ["Optical spectrum by independent particles, in the DFT code with r²SCAN, without excitons, local fields, phonons or spin–orbit coupling. Every transition is moved up by 1.45 eV, which makes the least direct gap the same as in G₀W₀ from r²SCAN, 5.55 eV. That is also its band gap.", "The transition across r²SCAN's least direct gap, at Γ, is forbidden or nearly so: its Kane energy 2|p|²/m is under 0.01 eV. The first one at that point whose mean Kane energy is 1 eV or more lies 0.52 eV higher.", "Averaged over polarisations, absorption reaches 1 per μm (10⁴ cm⁻¹) at 5.70 eV, which is 0.15 eV above the band gap of 5.55 eV, and 10 per μm at 5.88 eV. At 589 nm (2.10 eV) there is none.", "Some polarisation reaches 1 per μm at 5.69 eV, and at 5.91 eV all of them do, a spread of 0.22 eV. By axis, it is first reached at 5.73 eV along a, 5.69 eV along b and 5.91 eV along c.", "Up to 13 eV, the mean ε₂ has peaks of 7.2 at 7.9 eV and 5.0 at 11.5 eV.", "With the ions held, the mean permittivity is 4.17 in the static limit, for a long-wave index of 2.04 and a birefringence of 0.075. At 589 nm the mean refractive index is 2.08 (2.09 along a, 2.12 along b and 2.04 along c), with a birefringence of 0.086. The mean index rises by 0.0298 from 656 to 486 nm, for an Abbe number of 36.4.", "So wide a gap takes little sunlight: a film 500 nm thick would have a limiting efficiency of 0.0%."]}, "run_times": {"this_calculation": ["G₀W₀@r²SCAN quasiparticle energies with their ground state, 4 runs (36 atoms): from 3.1 min (2 k-points, 1,291 bands, 105 eV screening cutoff) to 40 min (16 k-points, 1,158 bands, 100 eV screening cutoff) on 16 vCPUs, summing to 61 min.", "G₀W₀@r²SCAN quasiparticle energies with their ground state (36 atoms, 2 k-points, 1,158 bands, 100 eV screening cutoff): 4.3 min on 4 vCPUs (AMD EPYC).", "G₀W₀@r²SCAN quasiparticle energies with their ground state (36 atoms, 2 k-points, 4,450 bands, 260 eV screening cutoff): 13 min on 60 vCPUs (AMD EPYC).", "r²SCAN single point with band energies (36 atoms, 24 k-points, bands at 2 k-points): 14 s on 4 vCPUs (AMD EPYC 9R45).", "r²SCAN single point with independent-particle optics, 2 runs (36 atoms, 36 k-points): 24 s (1 k-point for the optics, 119 empty bands) and 11 min (160 empty bands) on 4 vCPUs (AMD EPYC).", "Together these used 30 vCPU-hours."]}}